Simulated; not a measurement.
{"formula": "Y2Co3", "space_group": "Immm", "property": "electric field gradients and quadrupole couplings", "method": {"name": "r²SCAN", "program": "dft", "known_error": "In our tests on 74 crystals, none a known magnet or with a U, 83 quadrupole couplings lay typically 10% from the measured ones, but small ones can be far off, and in four salts with nearly degenerate d orbitals Fe's Mössbauer splittings were mostly 1.6 to 3 times too large."}, "notes": ["The gradients are for atoms at rest. Vzz is the tensor's principal value of largest size. A coupling is the size of eQVzz/h, for the isotope's tabulated quadrupole moment Q (Stone, IAEA, INDC(NDS)-0833, 2021). A site's number counts its element's sites in the structure's order.", "The gradients are those of the magnetic state, whose order, uneven filling of the orbitals or slight distortion can give a site a gradient or an asymmetry that the structure's symmetry forbids. Where it makes a site's atoms differ, the largest is given. An NQR line leaves out the hyperfine field of that order, which would split it.", "The remaining notes are on the crystal's structure and ground state.", "r²SCAN can give a metal moments that are too large, or that the real one lacks, and can choose the wrong order."], "caution": "Some of these results are doubtful; see the notes after them.", "values": {"sites": {"Y": {"Vzz_1e21_V_per_m2": -6.76, "asymmetry": 0.97}, "Co1": {"Vzz_1e21_V_per_m2": 3.92, "asymmetry": 0.84, "Vzz_axis": "along c", "isotope": "59Co", "quadrupole_coupling_size_MHz": 39.8, "highest_NQR_line_MHz": 7.88}, "Co2": {"Vzz_1e21_V_per_m2": -3.0, "asymmetry": 0.19, "Vzz_axis": "along a", "isotope": "59Co", "quadrupole_coupling_size_MHz": 30.4, "highest_NQR_line_MHz": 6.5}}}, "structure": {"cell": {"a": 4.221, "b": 4.833, "c": 8.778}, "sites": [["Y", "4i", 0, 0, 0.3091], ["Co", "2b", 0, 0.5, 0.5], ["Co", "4g", 0, 0.2539, 0]], "relaxed_in": "r²SCAN", "starting_structure": "a calculated one from the Alexandria database"}, "ground_state": {"method": "r²SCAN", "program": "dft", "energy_above_hull_meV_per_atom": 0, "magnetic_order": "antiferromagnetic"}, "notes_on_the_results": {"notes": ["By Löwdin's projections, Co1's d orbitals hold 7.75 electrons, and dxy + dx²−y² − (dxz + dyz)/2 − dz² is −0.05, with z along the axis of Vzz; Co2's d orbitals hold 7.81 electrons, and dxy + dx²−y² − (dxz + dyz)/2 − dz² is −0.07, with z along the axis of Vzz. These counts move charge from anions to cations, so they compare only between sites with like neighbours, and to about 0.03 electron. A positive imbalance makes Vzz more positive, but uneven p orbitals, which aren't counted, often outweigh it.", "At Y, a coarser mesh of k-points may change the gradient by up to a quarter, or by 0.04 × 10²¹ V/m² where it is small.", "Where the asymmetry is near 1, Vzz's sign and axis say little."]}, "run_times": {"this_property": ["r²SCAN single point with electric field gradients, 2 runs (10 atoms, spin-polarised): 39 s (1,056 k-points) and 72 s (2,240 k-points) on 16 vCPUs (Intel Xeon).", "r²SCAN single point (10 atoms, 480 k-points, spin-polarised): 37 s on 16 vCPUs (Intel Xeon).", "Together these used 39 vCPU-minutes."]}}